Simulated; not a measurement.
{"formula": "BaCaGeO4", "space_group": "P2_1/m", "property": "infrared spectrum", "method": {"name": "r²SCAN, from the harmonic vibrations at Γ and the Born charges", "program": "dft", "known_error": "In our tests of r²SCAN on 200 measured infrared and Raman lines of 41 crystals, half of the frequencies were within 1.6% and nine in ten within 7%, soft ones worst, but no intensity was compared with a measurement."}, "notes": ["By symmetry, the optical modes are 13Ag + 8Bg, seen in Raman spectra alone; and 7Au + 11Bu, seen in infrared spectra alone.", "Only a few kinds of bond are examined in naming a mode's motion, so it may also stretch others.", "The lines are at their harmonic, transverse frequencies, and a negative one is imaginary. Stability away from Γ wasn't calculated. Intensities are areas, averaged over directions and for a mole of the formula as it's written. A relative one has the largest as 100, and is null where symmetry forbids the line. Brackets give the direction of the field that is absorbed. Only the main shares of the kinetic energy are given.", "The remaining notes are on the crystal's structure and ground state.", "The gap in r²SCAN is typically 20 to 30% too narrow, by our tests."], "caution": "Some of these results are doubtful; see the notes after them.", "structure": {"cell": {"a": 5.714, "b": 5.837, "c": 7.109, "beta": 108.07}, "sites": [["Ba", "2e", 0.2133, 0.25, 0.4312], ["Ca", "2e", 0.3042, 0.25, 0.9625], ["Ge", "2e", 0.7536, 0.25, 0.8271], ["O", "2e", 0.9375, 0.25, 0.6685], ["O", "2e", 0.9496, 0.25, 0.0695], ["O", "4f", 0.456, 0.5179, 0.2171]], "relaxed_in": "r²SCAN", "starting_structure": "a calculated one from the Alexandria database"}, "values": {"infrared_active_lines": 18, "strongest_line_cm-1": 706, "its_intensity_km_per_mol": 564, "total_intensity_km_per_mol": 3812, "highest_polar_longitudinal_frequency_cm-1": 832, "lines": [{"frequency_cm-1": -5, "symmetry": "Au (∥ b)", "relative_intensity": 19, "raman_active": false, "kinetic_energy": "O 61%, Ca 36%"}, {"frequency_cm-1": 81, "symmetry": "Au (∥ b)", "relative_intensity": 26, "raman_active": false, "kinetic_energy": "Ba 49%, O 35%"}, {"frequency_cm-1": 84, "symmetry": "Ag", "relative_intensity": null, "raman_active": true, "kinetic_energy": "Ba 87%"}, {"frequency_cm-1": 84, "symmetry": "Bg", "relative_intensity": null, "raman_active": true, "kinetic_energy": "Ba 87%"}, {"frequency_cm-1": 92, "symmetry": "Bu (⊥ b)", "relative_intensity": 9, "raman_active": false, "kinetic_energy": "Ba 55%, Ge 16%, Ca 15%"}, {"frequency_cm-1": 102, "symmetry": "Ag", "relative_intensity": null, "raman_active": true, "kinetic_energy": "Ba 86%"}, {"frequency_cm-1": 111, "symmetry": "Bg", "relative_intensity": null, "raman_active": true, "kinetic_energy": "Ge 36%, O 31%, Ca 31%"}, {"frequency_cm-1": 136, "symmetry": "Ag", "relative_intensity": null, "raman_active": true, "kinetic_energy": "Ge 43%, Ca 27%, O 25%", "motion": "shifts GeO₄ groups"}, {"frequency_cm-1": 145, "symmetry": "Bg", "relative_intensity": null, "raman_active": true, "kinetic_energy": "O 57%, Ge 22%, Ca 16%"}, {"frequency_cm-1": 165, "symmetry": "Bu (⊥ b)", "relative_intensity": 54, "raman_active": false, "kinetic_energy": "Ba 50%, O 26%, Ge 24%"}, {"frequency_cm-1": 169, "symmetry": "Ag", "relative_intensity": null, "raman_active": true, "kinetic_energy": "Ge 57%, O 28%", "motion": "shifts GeO₄ groups"}, {"frequency_cm-1": 170, "symmetry": "Au (∥ b)", "relative_intensity": 0, "raman_active": false, "kinetic_energy": "O 91%", "motion": "turns GeO₄ groups"}, {"frequency_cm-1": 183, "symmetry": "Bg", "relative_intensity": null, "raman_active": true, "kinetic_energy": "O 83%", "motion": "turns GeO₄ groups"}, {"frequency_cm-1": 194, "symmetry": "Ag", "relative_intensity": null, "raman_active": true, "kinetic_energy": "O 70%, Ca 18%", "motion": "turns GeO₄ groups"}, {"frequency_cm-1": 196, "symmetry": "Bu (⊥ b)", "relative_intensity": 4, "raman_active": false, "kinetic_energy": "O 91%", "motion": "turns GeO₄ groups"}, {"frequency_cm-1": 224, "symmetry": "Au (∥ b)", "relative_intensity": 8, "raman_active": false, "kinetic_energy": "O 42%, Ca 36%, Ge 21%"}, {"frequency_cm-1": 234, "symmetry": "Bu (⊥ b)", "relative_intensity": 7, "raman_active": false, "kinetic_energy": "Ca 63%, O 17%, Ge 17%"}, {"frequency_cm-1": 237, "symmetry": "Ag", "relative_intensity": null, "raman_active": true, "kinetic_energy": "Ca 67%, O 24%"}, {"frequency_cm-1": 256, "symmetry": "Bg", "relative_intensity": null, "raman_active": true, "kinetic_energy": "O 75%, Ca 25%"}, {"frequency_cm-1": 264, "symmetry": "Bu (⊥ b)", "relative_intensity": 73, "raman_active": false, "kinetic_energy": "Ca 75%, O 17%"}, {"frequency_cm-1": 277, "symmetry": "Ag", "relative_intensity": null, "raman_active": true, "kinetic_energy": "Ca 60%, O 32%"}, {"frequency_cm-1": 288, "symmetry": "Au (∥ b)", "relative_intensity": 2, "raman_active": false, "kinetic_energy": "O 91%", "motion": "bends GeO₄ groups"}, {"frequency_cm-1": 308, "symmetry": "Au (∥ b)", "relative_intensity": 71, "raman_active": false, "kinetic_energy": "O 78%, Ge 21%", "motion": "bends GeO₄ groups"}, {"frequency_cm-1": 315, "symmetry": "Bg", "relative_intensity": null, "raman_active": true, "kinetic_energy": "O 90%", "motion": "bends GeO₄ groups"}, {"frequency_cm-1": 335, "symmetry": "Ag", "relative_intensity": null, "raman_active": true, "kinetic_energy": "O 96%", "motion": "bends GeO₄ groups"}, {"frequency_cm-1": 359, "symmetry": "Bu (⊥ b)", "relative_intensity": 39, "raman_active": false, "kinetic_energy": "O 81%", "motion": "bends GeO₄ groups"}, {"frequency_cm-1": 371, "symmetry": "Bu (⊥ b)", "relative_intensity": 47, "raman_active": false, "kinetic_energy": "O 66%, Ge 31%", "motion": "bends GeO₄ groups"}, {"frequency_cm-1": 376, "symmetry": "Bg", "relative_intensity": null, "raman_active": true, "kinetic_energy": "O 78%", "motion": "bends GeO₄ groups"}, {"frequency_cm-1": 402, "symmetry": "Ag", "relative_intensity": null, "raman_active": true, "kinetic_energy": "O 80%, Ge 15%", "motion": "bends GeO₄ groups"}, {"frequency_cm-1": 441, "symmetry": "Ag", "relative_intensity": null, "raman_active": true, "kinetic_energy": "O 80%, Ge 17%", "motion": "bends GeO₄ groups"}, {"frequency_cm-1": 445, "symmetry": "Bu (⊥ b)", "relative_intensity": 40, "raman_active": false, "kinetic_energy": "O 84%", "motion": "bends GeO₄ groups"}, {"frequency_cm-1": 668, "symmetry": "Au (∥ b)", "relative_intensity": 77, "raman_active": false, "kinetic_energy": "O 82%, Ge 18%", "motion": "stretches Ge–O antisymmetrically"}, {"frequency_cm-1": 673, "symmetry": "Bg", "relative_intensity": null, "raman_active": true, "kinetic_energy": "O 80%, Ge 19%", "motion": "stretches Ge–O antisymmetrically"}, {"frequency_cm-1": 706, "symmetry": "Bu (⊥ b)", "relative_intensity": 100, "raman_active": false, "kinetic_energy": "O 83%, Ge 17%", "motion": "stretches Ge–O antisymmetrically"}, {"frequency_cm-1": 710, "symmetry": "Ag", "relative_intensity": null, "raman_active": true, "kinetic_energy": "O 80%, Ge 19%", "motion": "stretches Ge–O antisymmetrically"}, {"frequency_cm-1": 727, "symmetry": "Ag", "relative_intensity": null, "raman_active": true, "kinetic_energy": "O 88%", "motion": "stretches Ge–O"}, {"frequency_cm-1": 730, "symmetry": "Bu (⊥ b)", "relative_intensity": 32, "raman_active": false, "kinetic_energy": "O 89%", "motion": "stretches Ge–O"}, {"frequency_cm-1": 764, "symmetry": "Ag", "relative_intensity": null, "raman_active": true, "kinetic_energy": "O 92%", "motion": "stretches Ge–O"}, {"frequency_cm-1": 782, "symmetry": "Bu (⊥ b)", "relative_intensity": 69, "raman_active": false, "kinetic_energy": "O 90%", "motion": "stretches Ge–O"}]}, "ground_state": {"method": "r²SCAN", "program": "dft", "energy_above_hull_meV_per_atom": 64, "magnetic_order": "none"}, "notes_on_the_results": {"notes": ["The Born charges, as means over directions and each element's atoms, are 2.73 for Ba, 2.30 for Ca, 2.83 for Ge and −1.96 for O. A line's dipole needn't follow from the mean Born charges, since their principal values run from −2.77 to −1.56 for O.", "The lowest vibration at Γ, at 5i cm⁻¹, is too near zero to tell whether the crystal would distort."]}, "run_times": {"this_property": ["r²SCAN DFPT Γ-point phonons, permittivity and Born charges with their ground state (14 atoms, 48 k-points, further k-points of its own for the field's response): 41 s on 16 vCPUs (Intel Xeon)."]}}